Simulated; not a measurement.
{"formula": "La3Ni", "space_group": "Pnma", "property": "relaxed structure and ground state", "method": {"name": "revPBE", "program": "dft", "in_general": "The crystal is relaxed with density functional theory in a plane-wave PAW code, using revPBE, a GGA functional, with spin. DFT starts from a learned potential's guess (PET-MAD or PET-OMat) where that lies near the starting structure, and from the starting structure too where the guess goes far. A few collinear magnetic orders are tried wherever a moment survives, and the relaxation keeps the starting symmetry unless such an order lowers it. All this is at 0 K, for perfectly ordered crystals, without zero-point energy, spin–orbit coupling, a Hubbard U or long-range dispersion forces."}, "structure": {"cell": {"a": 7.249, "b": 10.36, "c": 6.682}, "sites": [["La", "4c", 0.0361, 0.25, 0.1506], ["La", "8d", 0.1704, 0.0691, 0.674], ["Ni", "4c", 0.3803, 0.25, 0.9282]], "relaxed_in": "revPBE", "starting_structure": "a calculated one from the Materials Project", "before_relaxation": {"space_group": "Pnma", "cell": {"a": 7.111, "b": 10.253, "c": 6.682}, "sites": [["La", "4c", 0.0423, 0.25, 0.1447], ["La", "8d", 0.1628, 0.0697, 0.6754], ["Ni", "4c", 0.3789, 0.25, 0.9331]]}}, "values": {"volume_Å3_per_atom": 31.36, "density_g_per_cm3": 6.29, "formation_energy_eV_per_atom": -0.192, "band_gap_eV": 0.0, "magnetic_order": "none"}, "notes_on_the_results": {"notes": ["Relaxed La₃Ni: space group Pnma, 16 atoms in the primitive cell, 31.36 Å³ per atom, 6.29 g/cm³", "Neighbours: La1 has 2 Ni at 2.90 and 3.03 Å (143° apart) and 10 La at 3.81 to 3.93 Å. La2 has 3 Ni (1 at 2.90, 1 at 2.95 and 1 at 3.71 Å, the nearest two 96° apart) and 10 La at 3.68 to 3.93 Å. Ni has 8 La (6 at 2.90 to 3.03 and 2 at 3.71 Å).", "Formation energy: −0.192 eV per atom, from double hcp La (space group P6_3/mmc) and ferromagnetic fcc Ni (space group Fm-3m).", "Magnetism: no moments. No lower state came from starting with parallel or opposed spins.", "Band gap (revPBE): none, so it is a metal. The density of states at the Fermi level, averaged over about 0.1 eV, is 1.20 per eV per atom."]}, "run_times": {"this_calculation": ["revPBE single point, 14 runs (16 atoms): from 18 s (72 k-points, light settings) to 75 s (72 k-points, spin-polarised, light settings) on 4 vCPUs (AMD EPYC), summing to 11 min.", "revPBE single point, 5 runs (16 atoms, 72 k-points, spin-polarised, light settings): 17 to 31 s each on 16 vCPUs, summing to 1.9 min.", "revPBE relaxation (16 atoms, 90 k-points, 5 steps): 23 s on 16 vCPUs (AMD EPYC).", "revPBE single point with band energies (16 atoms, 96 k-points, bands at 114 k-points): 30 s on 16 vCPUs (AMD EPYC).", "Together these used 87 vCPU-minutes."]}}